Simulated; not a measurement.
{"formula": "C4H7NO4", "space_group": "P2_1", "property": "relaxed structure and formation energy", "method": {"name": "r²SCAN+rVV10", "program": "dft", "known_error": "On molecular and organic crystals with hydrogen in our tests, none with a Hubbard U, it put 14 formation energies 0.1 eV per atom below their measured enthalpies, and made volumes 5% too small, on average. Its competing phases and elements may have used any of our builds. Put on one zero, their energies agreed within 0.13 meV per atom in nine of ten, but about one magnetic run in fifty ended in another state."}, "notes": ["A learned potential took the relaxation's first steps, and DFT finished it. No distortion of lower symmetry was looked for, except any that an order of spins or orbitals brings, so the crystal may be unstable against one.", "The hull is built from a list of measured and predicted phases of these elements, in the same method. Most of those were relaxed by a learned potential and then loosely by DFT, which in a few left the potential's cell as it was.", "The formation energy leaves out zero-point energy, which matters with so much hydrogen, and in our tests those of compounds rich in N–H bonds lay 0.06 to 0.19 eV per atom below their measured enthalpies.", "The cohesive energy is relative to free atoms, and not to free molecules.", "An organic compound can lie far above the hull and still keep, since its bonds change only over high barriers.", "The groups are judged by their atoms' distances, and leave out bonds to metals.", "A label such as C1 counts that element's sites, in the structure's order.", "The formation energy is relative to graphite, H₂ molecules, O₂ molecules and N₂ molecules.", "Our list of phases has no other structure of this formula, so none was compared.", "In a crystal of molecules, the gap in r²SCAN+rVV10 was typically 35 to 45% narrower than by G₀W₀ in our tests."], "values": {"formation_energy_eV_per_atom": -0.694, "energy_above_hull_meV_per_atom": 109, "cohesive_energy_eV_per_atom": 4.65, "band_gap_eV": 4.92, "gap_is_direct": false, "least_direct_gap_eV": 5.09, "density_g_per_cm3": 1.75, "volume_Å3_per_atom": 7.91, "magnetic_order": "none", "covalent_groups_of_non_metals_per_formula_unit": {"C4H7NO4": 1}, "dimensions_of_bonding": 0, "is_polar": true, "nearest_neighbours_Å": {"H–N": 1.04, "H–O": 1.04, "C–H": 1.09, "C–O": 1.23}, "neighbours": {"C1 and C4": "2 O at 1.23 to 1.31 Å (124 to 126° apart) and 1 C at 1.51 to 1.53 Å", "C2": "1 H at 1.09 Å, 1 N at 1.48 Å and 2 C at 1.53 Å", "C3": "2 H at 1.09 Å (109° apart) and 2 C at 1.51 and 1.53 Å (C–C–C 114°)", "H1, H2 and H5": "1 C at 1.09 Å", "H3": "1 O at 1.04 Å, facing 1 O at 1.51 Å (O–H···O 176°)", "H4": "1 N at 1.04 Å, facing 1 O at 1.74 Å (N–H···O 167°)", "H6 and H7": "1 N at 1.04 Å, facing 1 O at 1.76 to 1.79 Å (N–H···O 169 to 174°)", "O1": "1 H at 1.04 Å and 1 C at 1.31 Å", "O2, O3 and O4": "1 C at 1.23 to 1.26 Å", "N": "3 H at 1.04 Å and 1 C at 1.48 Å"}, "lowest_mixture_of_other_formulas": [{"formula": "NH4HCO3", "space_group": "Pccn", "share_of_atoms": 0.625, "formation_energy_eV_per_atom": -0.965, "structure_is_from": "the Materials Project"}, {"formula": "H2O", "space_group": "R-3", "share_of_atoms": 0.188, "formation_energy_eV_per_atom": -1.067, "structure_is_from": "the Materials Project"}, {"formula": "C", "share_of_atoms": 0.188}], "energy_above_that_mixture_meV_per_atom": 109}, "measured": ["Measured at 100 K: a = 5.114 Å, b = 6.906 Å, c = 7.593 Å and β = 100.66° (Bendeif and Jelsch, Acta Crystallographica, Section C, 2007; COD 2015972). The relaxed volume is 3.9% smaller. In the measured cell, the relaxed fractional coordinates put every atom within 0.19 Å of its measured place.", "The measured enthalpy of formation is −0.63 eV per atom, taken here to be of the form with space group P2_1 (quoted by Weiss et al., BMC Biophysics, 2018).", "A measured enthalpy of formation is usually for about 298 K, and from the elements in their standard states. It includes zero-point motion and the heat that the compound and its elements take up from 0 K, which a calculated formation energy leaves out.", "Measured: formation enthalpy -970 kJ/mol.", "Measured: volume 8.42 Å³/atom (diffraction).", "Measured: volume 8.23 Å³/atom (100 K, diffraction)."], "structure": {"cell": {"a": 5.058, "b": 6.781, "c": 7.541, "beta": 101.73}, "sites": [["C", "2a", 0.0626, 0, 0.4773], ["C", "2a", 0.1338, 0.038, 0.2922], ["C", "2a", 0.2212, 0.8432, 0.2203], ["C", "2a", 0.3043, 0.8626, 0.0403], ["H", "2a", 0.042, 0.5963, 0.8005], ["H", "2a", 0.0476, 0.7441, 0.201], ["H", "2a", 0.1827, 0.9579, 0.7924], ["H", "2a", 0.3065, 0.3091, 0.3813], ["H", "2a", 0.3884, 0.7771, 0.3154], ["H", "2a", 0.3862, 0.2357, 0.1869], ["H", "2a", 0.467, 0.6246, 0.6189], ["O", "2a", 0.1164, 0.9392, 0.9129], ["O", "2a", 0.1823, 0.477, 0.5189], ["O", "2a", 0.2574, 0.9876, 0.6104], ["O", "2a", 0.4741, 0.308, 0.9824], ["N", "2a", 0.3541, 0.186, 0.3113]], "relaxed_in": "r²SCAN+rVV10", "before_relaxation": {"source": "a measured one from the Crystallography Open Database", "space_group": "P2_1", "cell": {"a": 5.114, "b": 6.906, "c": 7.593, "beta": 100.66}, "sites": [["C", "2a", 0.0604, 0, 0.4781], ["C", "2a", 0.1349, 0.0397, 0.2953], ["C", "2a", 0.2158, 0.849, 0.2197], ["C", "2a", 0.2937, 0.8642, 0.0378], ["H", "2a", 0.0255, 0.6024, 0.787], ["H", "2a", 0.0408, 0.7694, 0.2115], ["H", "2a", 0.1645, 0.9616, 0.8062], ["H", "2a", 0.3127, 0.2956, 0.3827], ["H", "2a", 0.3685, 0.7877, 0.3121], ["H", "2a", 0.394, 0.2268, 0.2003], ["H", "2a", 0.4852, 0.6238, 0.6175], ["O", "2a", 0.1126, 0.9484, 0.9165], ["O", "2a", 0.1816, 0.4757, 0.5182], ["O", "2a", 0.2497, 0.9882, 0.6093], ["O", "2a", 0.4986, 0.298, 0.9915], ["N", "2a", 0.3581, 0.1821, 0.316]]}}, "notes_on_the_results": {"notes": ["The strongest bonds, judged by their lengths, form separate C₄H₇O₄N groups, and the shortest contact between those is H–O at 1.51 Å. Between atoms other than H it is O–O at 2.55 Å.", "The relaxed crystal is itself among the listed phases, and the Materials Project or the COD lists a sample in its space group.", "No moments survive from a start with parallel spins.", "The band gap is indirect, from the zone-boundary point k = (0, 0, 0.5) to a point near k = (0.29, 0, 0.08). The least direct gap lies at the zone-boundary point k = (0.5, 0, −0.5). Here k is in the reciprocal axes of the conventional cell."]}, "run_times": {"relaxation_and_ground_state": ["The learned potential PET-MAD, first guess at the structure, which DFT may not use (32 atoms): 22 s on 4 vCPUs (AMD EPYC).", "r²SCAN+rVV10 single point (32 atoms, 36 k-points, spin-polarised): 8 s on 16 vCPUs (AMD EPYC).", "r²SCAN+rVV10 relaxation, 2 runs (32 atoms): 15 s (144 k-points, 2 steps) and 19 s (36 k-points, 13 steps) on 16 vCPUs (AMD EPYC).", "r²SCAN+rVV10 single point with band energies, 3 runs (32 atoms, 36 k-points): from 9 s (bands at 24 k-points) to 15 s (bands at 88 k-points) on 16 vCPUs (AMD EPYC), summing to 35 s.", "Together these used 22 vCPU-minutes."]}}